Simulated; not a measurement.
{"title": "Oxidant's insertion, on hydroxylated β-Ga₂O₃(010), with 5.8 terminal OH and 5.8 bridging OH per nm²: first GaEt₃ binds at O–H and loses Et as C₂H₆; and in this step O₃ enters a C–H bond of the grafted group's Et", "sort": "oxidant's insertion", "process": "Steps of this sort occur in a co-reactant's half-cycle of atomic layer deposition. These molecules and this surface are one of many combinations that were calculated for comparison, and need not be a working process.", "equation": "O–GaEt₂* + O₃ → O–GaEt(CH₂CH₂–OOOH)*", "notation": "A star marks what is bound to the surface. The atoms before a grafted atom count the surface's hydrogens that its ligands have taken, and it may be bonded to more. Et is ethyl.", "surface": "hydroxylated β-Ga₂O₃(010), with 5.8 terminal OH and 5.8 bridging OH per nm², carrying the product of O–H* + GaEt₃ → O–GaEt₂* + C₂H₆. Its Ga atom is bonded to one O and one OH of the face's own", "molecules": ["GaEt₃, triethylgallium (TEGa)", "O₃, ozone"], "series": [{"series": "on several surfaces: first GaEt₃ binds at X–H and loses Et as C₂H₆; and in this step O₃ enters a C–H bond of the grafted group's Et", "what_changes": "the surface", "here": "hydroxylated β-Ga₂O₃(010), with 5.8 terminal OH and 5.8 bridging OH per nm²"}, {"series": "on hydroxylated β-Ga₂O₃(010), with 5.8 terminal OH and 5.8 bridging OH per nm²: first GaL₃ binds at O–H and loses L as HL; and in this step O₃ enters a C–H bond of the grafted group's L", "what_changes": "the ligand L", "here": "Et"}], "method": {"slab": "The slab was cut from the bulk crystal, with 6 planes, of which the lowest 2 are held. Water was split on it, at places that were sought with the learned potential PET-MAD and ranked in r²SCAN+rVV10. Its back has the same ending, which is held too. The cell has r²SCAN+rVV10's own lattice constants. For this record DFT relaxed all but the 64 held atoms of the slab's 182 (Ga₄₉C₄H₄₁O₈₈), in a periodic cell of 11.59 by 12.21 Å at 104° (1.37 nm²) that is 30 Å high.", "dft": "Plane-wave PAW DFT in our DFT code, with a cutoff of 540 eV (around which the plane waves fade out), the Γ point alone, Gaussian smearing of 0.01 eV and a dipole correction. Each gas is one molecule in a box, at the same cutoff. Structures were converged on r²SCAN+rVV10's own forces, to 0.03 eV/Å unless a doubt says otherwise, by our optimiser, in which a learned potential only chooses the next point. Each energy is then a single point with a search for lower electronic states, magnetic ones included. The values in HSE06-D3(BJ), rev-vdW-DF2, RPBE and ωB97M-V are such single points on r²SCAN+rVV10's structures, and not those methods' own minima or saddles. RPBE has no dispersion term, so can put a state that dispersion binds, as it does a large adsorbed molecule, far too high.", "search": "Paths were searched with the potential PET-MAD (PET-MAD-S 1.6, learned from r²SCAN without spin), with D3(BJ) added. From 6 choices of reacting atoms it relaxed 276 poses with the bonds half made, tried to climb from 35 of them to saddles, and drove the bonds from 20 other starts, and found 11 paths, repeats included. A second learned potential made 159 further searches for saddles and relaxed 200 poses of the adsorbed gas. 10 of the lowest paths were then tried in DFT. The record gives one that runs downhill from the gas if there is one, and otherwise the lowest, preferring those without side reactions. Each saddle has a negative curvature in DFT, and was followed down on both sides. A lower path, or another reaction altogether, may exist. Any barrier between the gas and the path's start wasn't searched for in DFT.", "zero_point_terms": "They are harmonic, from the vibrations of 10 atoms at and around the reacting bonds, with all the others held. Each is for r²SCAN+rVV10's own states, and needn't suit a method whose value is between others."}, "known_errors": ["This sort of step hasn't been checked against measurements. Where 17 of our saddles' energies from the gas were set against experiments, mostly for small molecules on silicon and metals, r²SCAN+rVV10 was off by 0.38 eV on average (70% of their mean size), and too low in 16. On the same structures the error was 0.30 eV (55%) in rev-vdW-DF2, 0.28 eV (51%) in RPBE.", "In 97 random steps of this kind, searched with one potential, a second search with twice the tries found a path more than 0.1 eV lower, or one with no barrier, in 16, where barriers averaged 0.9 eV. Three slower ones hadn't ended, and neither search can find a mechanism that wasn't among its routes.", "On our structures, mostly of non-metals, VASP's single points repeated 133 of r²SCAN+rVV10's barriers to 0.008 eV on average (1% of their mean size), and 159 reaction energies to 0.012 eV (1%). A finer k-mesh moved such values by under 0.01 eV on average (under 1%), and by 0.17 eV at most.", "Energies are electronic ones, extrapolated to no smearing, with no zero-point, thermal or entropy terms and no spin–orbit coupling. They hold for this slab and coverage, and the slab's size wasn't varied for this case."], "doubts": ["Ozone is partly a diradical, which one determinant describes poorly, so its barriers are less sure than the others'.", "Some of these results are doubtful; see the notes after them."], "reacting_bonds": {"site_and_mechanism": "at a CH₃ bonded to one C", "bonds_to_form": ["C176–O183", "H180–O185"], "bonds_to_break": ["C176–H180"]}, "outcome": "One saddle was found on the path.", "values": [{"quantity": "barrier", "definition": "The energy of the saddle less that of the adsorbed complex. The path itself starts 1.20 eV above the latter, and no barrier between those two was calculated.", "eV": {"r²SCAN+rVV10": 1.36, "HSE06-D3(BJ)": 1.44, "rev-vdW-DF2": 0.81, "RPBE": 0.8, "ωB97M-V": 1.8}, "agreement": "The slab's 4 methods with dispersion span 0.99 eV, or 73% of r²SCAN+rVV10's value.", "zero_point_term_to_add_eV": {"r²SCAN+rVV10": -0.15}}, {"quantity": "saddle's energy from the gas", "definition": "The energy of the saddle less that of the reactants apart. It's negative where the saddle lies below the gas's level.", "eV": {"r²SCAN+rVV10": -0.15, "HSE06-D3(BJ)": 0.3, "rev-vdW-DF2": -0.13, "RPBE": 0.45, "ωB97M-V": 0.55}, "agreement": "The slab's 4 methods with dispersion disagree on the sign, and span 0.70 eV, or 467% of r²SCAN+rVV10's value. RPBE, without dispersion, has the opposite sign to r²SCAN+rVV10.", "zero_point_term_to_add_eV": {"r²SCAN+rVV10": -0.1}}, {"quantity": "reverse barrier", "definition": "The energy of the saddle less that of the path's end.", "eV": {"r²SCAN+rVV10": 2.06, "HSE06-D3(BJ)": 2.47, "rev-vdW-DF2": 1.79, "RPBE": 1.66, "ωB97M-V": 2.99}, "agreement": "The slab's 4 methods with dispersion span 1.20 eV, or 58% of r²SCAN+rVV10's value.", "zero_point_term_to_add_eV": {"r²SCAN+rVV10": -0.24}}, {"quantity": "adsorption energy, with the surface already a radical", "definition": "The energy of the adsorbed complex less that of the reactants apart. In that state the surface already has unpaired spins, so the gas isn't merely adsorbed. Only places near the reacting sites were searched.", "eV": {"r²SCAN+rVV10": -1.51, "HSE06-D3(BJ)": -1.14, "rev-vdW-DF2": -0.94, "RPBE": -0.35, "ωB97M-V": -1.25}, "agreement": "The slab's 4 methods with dispersion agree on the sign, and span 0.57 eV, or 38% of r²SCAN+rVV10's value. RPBE, without dispersion, has the same sign as r²SCAN+rVV10.", "zero_point_term_to_add_eV": {"r²SCAN+rVV10": 0.05}}, {"quantity": "reaction energy", "definition": "The energy of the path's end less that of the reactants apart. It's negative where the step releases energy. The product is the minimum in which this path ends, and may not be the lowest.", "eV": {"r²SCAN+rVV10": -2.21, "HSE06-D3(BJ)": -2.18, "rev-vdW-DF2": -1.92, "RPBE": -1.21, "ωB97M-V": -2.44}, "agreement": "The slab's 4 methods with dispersion agree on the sign, and span 0.52 eV, or 24% of r²SCAN+rVV10's value. RPBE, without dispersion, has the same sign as r²SCAN+rVV10.", "zero_point_term_to_add_eV": {"r²SCAN+rVV10": 0.14}}, {"quantity": "reaction energy to the lowest product found", "definition": "The same equation's energy, to the lowest product of a separate search over sites and conformers, which a learned potential proposed and DFT relaxed. No path to that product was calculated. This case's series take this value. Its route or site, before it relaxed: at a CH₃ bonded to one C. In it C176 is bonded to H180, H178, O183 and C177; H179 is bonded to O185; O183 is bonded to C176 and O184; O185 is bonded to H179 and O184.", "eV": {"r²SCAN+rVV10": -2.82, "HSE06-D3(BJ)": -2.72, "rev-vdW-DF2": -2.45, "RPBE": -1.55, "ωB97M-V": -3.03}, "agreement": "The slab's 4 methods with dispersion agree on the sign, and span 0.58 eV, or 21% of r²SCAN+rVV10's value. RPBE, without dispersion, has the same sign as r²SCAN+rVV10."}], "rate_constants": {"about": "log₁₀ of rates in s⁻¹ over one saddle at one site, by harmonic transition-state theory. Each takes its method's energies, and r²SCAN+rVV10's quantum vibrations of the atoms that the zero-point terms cover, with those under 50 cm⁻¹ raised to that. The spread is that of the methods with dispersion. It isn't the whole error, since tunnelling, other paths, anharmonic motion and the other atoms' entropy are left out. None is given where a barrier is too low for the theory, or from a molecule that the method binds by under 3kT. They haven't been checked against measurements, and aren't rates of growth or etching.", "tables": [{"of": "From the gas over the saddle. It's for a free site and an ideal gas at 1 Torr, and holds while adsorbed molecules mostly desorb again. None is given where they would mostly fill the site.", "rates": [{"celsius": 200, "log10_per_second": {"r²SCAN+rVV10": null, "HSE06-D3(BJ)": null, "rev-vdW-DF2": 3.8, "RPBE": -2.4, "ωB97M-V": null}}, {"celsius": 300, "log10_per_second": {"r²SCAN+rVV10": null, "HSE06-D3(BJ)": -0.2, "rev-vdW-DF2": 3.5, "RPBE": -1.6, "ωB97M-V": -2.5}}, {"celsius": 400, "log10_per_second": {"r²SCAN+rVV10": null, "HSE06-D3(BJ)": 0.1, "rev-vdW-DF2": 3.3, "RPBE": -1.0, "ωB97M-V": -1.8}}]}, {"of": "From the adsorbed complex over the saddle. The molecule can desorb instead, so this doesn't rank gases by how readily they react.", "rates": [{"celsius": 100, "log10_per_second": {"r²SCAN+rVV10": -4.0, "HSE06-D3(BJ)": -5.0, "rev-vdW-DF2": 3.5, "RPBE": 3.6, "ωB97M-V": -9.9}, "spread_in_decades": 13.4}, {"celsius": 200, "log10_per_second": {"r²SCAN+rVV10": -0.5, "HSE06-D3(BJ)": -1.3, "rev-vdW-DF2": 5.5, "RPBE": 5.5, "ωB97M-V": -5.1}, "spread_in_decades": 10.6}, {"celsius": 300, "log10_per_second": {"r²SCAN+rVV10": 1.8, "HSE06-D3(BJ)": 1.2, "rev-vdW-DF2": 6.7, "RPBE": 6.7, "ωB97M-V": -2.0}, "spread_in_decades": 8.7}, {"celsius": 400, "log10_per_second": {"r²SCAN+rVV10": 3.4, "HSE06-D3(BJ)": 2.9, "rev-vdW-DF2": 7.6, "RPBE": 7.6, "ωB97M-V": 0.1}, "spread_in_decades": 7.5}]}, {"of": "Backwards from the path's end over the saddle.", "rates": [{"celsius": 100, "log10_per_second": {"r²SCAN+rVV10": -11.2, "HSE06-D3(BJ)": -16.9, "rev-vdW-DF2": -7.6, "RPBE": -5.9, "ωB97M-V": -23.8}, "spread_in_decades": 16.2}, {"celsius": 200, "log10_per_second": {"r²SCAN+rVV10": -5.9, "HSE06-D3(BJ)": -10.3, "rev-vdW-DF2": -3.0, "RPBE": -1.7, "ωB97M-V": -15.8}, "spread_in_decades": 12.8}, {"celsius": 300, "log10_per_second": {"r²SCAN+rVV10": -2.4, "HSE06-D3(BJ)": -6.1, "rev-vdW-DF2": 0.0, "RPBE": 1.1, "ωB97M-V": -10.6}, "spread_in_decades": 10.6}, {"celsius": 400, "log10_per_second": {"r²SCAN+rVV10": 0.1, "HSE06-D3(BJ)": -3.0, "rev-vdW-DF2": 2.1, "RPBE": 3.0, "ωB97M-V": -6.9}, "spread_in_decades": 9.0}]}]}, "notes": ["In the potential, 1 of the 11 paths that were found reached the product with no saddle.", "RPBE's values are less sure, since the program warned of the adsorbed complex (changed order)."], "states": {"about": "All of these are r²SCAN+rVV10's, unless a key names another method. An atom's number is its place in the cell, and a bonded neighbour is any atom within about 1.3 times the sum of the covalent radii, which at a saddle can be a mere contact. Energies count from the surface before the step, with any arriving gas far away. An imaginary wavenumber is from DFT's curvature along a direction that the optimiser's model gave, so its size is a lower limit. Stiff vibrations are the harmonic ones above 1300 cm⁻¹, of the atoms around the reacting bonds alone. Atoms' moments are Hirshfeld's. A slab's gap and edges are those of the whole thin slab at its k-points, surface states and underside included, so they aren't the material's own. Where a molecule has no bound empty level, its LUMO is a state of its box. The dipole is the whole cell's, and is positive where its positive end is on top.", "in_order": [{"state": "the surface before the step", "is": "a minimum", "lengths_Å": {"C176–H180": 1.09}, "bonded_neighbours_Å": {"C176": "H180 1.09, H178 1.09, H179 1.10, C177 1.53", "H180": "C176 1.09"}, "bader_charges_e": {"C176": 0.04, "H180": -0.01}, "gap_eV": {"r²SCAN+rVV10": 2.6, "HSE06-D3(BJ)": 3.53}, "band_edges_from_the_vacuum_eV": {"r²SCAN+rVV10": {"highest_filled": -5.9, "lowest_empty": -3.3}, "HSE06-D3(BJ)": {"highest_filled": -6.47, "lowest_empty": -2.94}}, "dipole_e_Å": 0.08}, {"state": "the arriving gas", "is": "a molecule of O₃", "bonded_neighbours_Å": {"O183": "O184 1.27", "O185": "O184 1.27"}, "bader_charges_e": {"O183": -0.1, "O185": -0.1}, "moments_muB": {"molecule": 0.0, "O183": 0.34, "O185": -0.34}, "homo_lumo_gap_eV": {"r²SCAN+rVV10": 2.37, "HSE06-D3(BJ)": 4.42}}, {"state": "the adsorbed complex", "is": "a minimum off the path, the lowest that was found with the gas whole, which may lie at another site", "energy_eV": -1.51, "lengths_Å": {"O185–Ga125": 1.98, "O185–H148": 1.74}, "bonded_neighbours_Å": {"Ga125": "O152 1.92, O132 1.93, O105 1.96, O185 1.98, O137 1.98, O113 2.15", "H148": "O136 0.99", "O185": "O184 1.47, Ga125 1.98"}, "bader_charges_e": {"Ga125": 2.03, "H148": 0.65, "O185": -0.64, "sum over the atoms from the gas": -0.78}, "moments_muB": {"cell": 0.0, "C170": -0.59, "O183": 0.55, "O184": 0.37}, "gap_eV": {"r²SCAN+rVV10": 1.76, "HSE06-D3(BJ)": 2.97}, "dipole_e_Å": 0.14, "other_bonds_since_the_reactants": "Ga125–O185 and O153–Ga168 formed, and Ga168–C170 parted"}, {"state": "the path's start", "is": "a minimum", "energy_eV": -0.32, "lengths_Å": {"C176–O183": 3.16, "H180–O185": 2.09, "C176–H180": 1.11}}, {"state": "the saddle", "is": "a saddle", "energy_eV": -0.15, "lengths_Å": {"C176–O183": 3.27, "H180–O185": 1.25, "C176–H180": 1.3}, "angles_deg": {"H180–C176–O183": 50, "C176–H180–O185": 162}, "imaginary_wavenumber_per_cm": 794, "stiff_vibrations_per_cm": [1442, 1450, 1482, 3032, 3064, 3122, 3147], "bonded_neighbours_Å": {"C176": "H178 1.09, H179 1.09, H180 1.30, C177 1.45", "H180": "O185 1.25, C176 1.30", "O183": "O184 1.33", "O185": "H180 1.25, O184 1.34"}, "bader_charges_e": {"C176": -0.11, "H180": 0.33, "O183": -0.38, "O185": -0.33, "sum over the atoms from the gas": -0.63}, "moments_muB": {"cell": 0.0, "O183": 0.22, "O184": 0.16, "C176": -0.12}, "gap_eV": {"r²SCAN+rVV10": 1.29, "HSE06-D3(BJ)": 2.09}, "dipole_e_Å": -0.2}, {"state": "the path's end", "is": "a minimum", "energy_eV": -2.21, "lengths_Å": {"C176–O183": 1.44, "H180–O185": 0.98, "C176–H180": 3.35}, "bonded_neighbours_Å": {"C176": "H178 1.09, H179 1.10, O183 1.44, C177 1.53", "H180": "O185 0.98", "O183": "C176 1.44, O184 1.45", "O185": "H180 0.98, O184 1.42"}, "bader_charges_e": {"C176": 0.48, "H180": 0.61, "O183": -0.59, "O185": -0.57, "sum over the atoms from the gas": -1.21}, "gap_eV": {"r²SCAN+rVV10": 2.56, "HSE06-D3(BJ)": 3.51}, "dipole_e_Å": -0.19}]}, "structures": {"about": "Positions in Å of the reacting groups and the atoms that hold them, with the vacuum along +z. The slab is periodic in its plane, so two bonded atoms may be printed a cell apart. The minima and saddles are r²SCAN+rVV10's.", "the path's start": "C176 7.66 4.33 18.69; C177 8.73 5.37 18.92; H178 6.67 4.78 18.60; H179 7.82 3.71 17.80; H180 7.60 3.61 19.53; O183 10.04 2.28 19.03; O184 9.89 2.95 20.13; O185 8.90 2.64 20.85", "the saddle": "C176 7.74 4.39 18.68; C177 8.75 5.39 18.91; H178 6.71 4.66 18.91; H179 7.81 3.77 17.78; H180 8.01 3.47 19.55; O183 10.28 2.35 18.85; O184 9.92 2.96 19.97; O185 8.64 2.70 20.30", "the path's end": "C176 8.01 4.02 18.56; C177 8.83 5.27 18.90; H178 7.19 3.84 19.25; H179 7.55 4.06 17.56; H180 7.64 0.73 19.05; O183 8.80 2.82 18.50; O184 8.73 2.10 19.76; O185 7.49 1.40 19.75"}, "notes_on_the_results": {"doubts": ["The path's start lies 1.20 eV above the adsorbed complex. No path up to it was converged, so a higher saddle may lie there. Or a much easier way may start from that complex.", "In the adsorbed complex the surface's own atoms have moments of 1.0 μB in all, where they had almost none. So an electron has already passed, or a bond has opened, and any value that counts from that state isn't from the unreacted gas.", "Another proposed path, which might be lower, came to nothing in DFT. The path has a hump, at which no saddle was found."]}, "run_times": ["search for the lowest product with the learned potential PET-MAD and D3(BJ), 2 runs (185 to 190 atoms): 887 to 984 s each on 16 vCPUs (AMD EPYC).", "first guesses at the step's saddles with the learned potential PET-MAD and D3(BJ), 2 runs (185 to 190 atoms): 525 to 871 s each on 16 vCPUs (AMD EPYC, Intel Xeon).", "relaxations with a learned potential, and not DFT, 3 runs (182 to 185 atoms): 46 to 80 s each on one shared H100.", "checks of the proposed structures with the learned potential PET-MAD and D3(BJ), 3 runs (185 to 190 atoms): 41 to 385 s each on 8 vCPUs (AMD EPYC, Intel Xeon).", "r²SCAN+rVV10 relaxation in our DFT code, with the learned potential PET-MAD choosing the steps, 15 runs (168 to 185 atoms): 39 to 2,328 s each on 16 vCPUs (AMD EPYC, Intel Xeon).", "r²SCAN+rVV10 single point in our DFT code, with a search for lower electronic states, 18 runs (168 to 185 atoms): 55 to 962 s each on 16 vCPUs (AMD EPYC, Intel Xeon, Intel Xeon 6975P-C).", "r²SCAN+rVV10 relaxation of a molecule in our DFT code, with the learned potential PET-MAD choosing the steps, 3 runs (3 to 22 atoms): 18 to 55 s each on 8 vCPUs (AMD EPYC).", "r²SCAN+rVV10 single point of a molecule in our DFT code, with a search for lower electronic states, 3 runs (3 to 22 atoms): 31 to 55 s each on 8 vCPUs (AMD EPYC).", "search for the step's paths with the learned potential PET-MAD and D3(BJ) (185 atoms): 6,960 s on 16 vCPUs (Intel Xeon).", "searches for saddles and their ends with a learned potential, and not DFT, 3 runs (185 atoms): 39 to 754 s each on one shared H100.", "turning groups about their bonds, with no energies: 5 s on 4 vCPUs (Intel Xeon).", "r²SCAN+rVV10 search for saddles and their ends in our DFT code, with the learned potential PET-MAD choosing the steps (185 atoms): 26,723 s on 16 vCPUs (AMD EPYC).", "rev-vdW-DF2 single point in our DFT code, with a search for lower electronic states, 2 runs (182 to 185 atoms): 99 to 142 s each on 16 vCPUs (AMD EPYC, Intel Xeon).", "RPBE single point in our DFT code, with a search for lower electronic states, 2 runs (182 to 185 atoms): 58 to 77 s each on 16 vCPUs (AMD EPYC, AMD EPYC 9755).", "HSE06-D3(BJ) single point in our DFT code, with a search for lower electronic states (185 atoms): 19 s on one H100.", "ωB97M-V single point in our DFT code, with a search for lower electronic states (185 atoms): 45 s on one H100.", "rev-vdW-DF2 single point of a molecule in our DFT code, with a search for lower electronic states (3 atoms): 19 s on 8 vCPUs (AMD EPYC).", "RPBE single point of a molecule in our DFT code, with a search for lower electronic states (3 atoms): 10 s on 8 vCPUs (AMD EPYC).", "HSE06-D3(BJ) single point of a molecule in our DFT code, with a search for lower electronic states (3 atoms): 12 s on 8 vCPUs (AMD EPYC).", "ωB97M-V single point of a molecule in our DFT code, with a search for lower electronic states (3 atoms): 31 s on 8 vCPUs (AMD EPYC).", "HSE06-D3(BJ) single point in our DFT code, with a search for lower electronic states (182 atoms): 17 s on one H200.", "ωB97M-V single point in our DFT code, with a search for lower electronic states (182 atoms): 34 s on one H200.", "rev-vdW-DF2 single points on 3 structures in our DFT code, with a search for lower electronic states (185 atoms): 827 s on 16 vCPUs (Intel Xeon).", "RPBE single points on 3 structures in our DFT code, with a search for lower electronic states (185 atoms): 351 s on 16 vCPUs (AMD EPYC).", "HSE06-D3(BJ) single points on 3 structures in our DFT code, with a search for lower electronic states (185 atoms): 60 s on one H100.", "ωB97M-V single points on 3 structures in our DFT code, with a search for lower electronic states (185 atoms): 151 s on one H100.", "r²SCAN+rVV10 force constants by finite differences in our DFT code, 4 runs (182 to 185 atoms): 490 to 4,446 s each on 16 vCPUs (AMD EPYC, Intel Xeon).", "r²SCAN+rVV10 force constants by finite differences in our DFT code (3 atoms): 103 s on 8 vCPUs (AMD EPYC)."]}